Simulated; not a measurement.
{"formula": "HfSnO3", "space_group": "R-3", "property": "Mössbauer parameters", "of": {"nucleus": "119Sn"}, "method": {"name": "r²SCAN+rVV10", "program": "dft", "known_error": "In our tests its isomer shifts missed 27 measured ones by 0.12 mm/s on average, and its splittings were typically a quarter off, and too large for tin(II)."}, "notes": ["The parameters are for atoms at rest. Velocities are for the γ ray of 23.87 keV. The splitting has the sign of eQVzz, for the excited level's tabulated quadrupole moment Q of −132 mb (Stone, IAEA, INDC(NDS)-0833, 2021).", "The isomer shift is against CaSnO₃ or SnO₂, from the density at the nucleus by a straight line that is fitted to the measured shifts of 27 sites. How well it ranks similar crystals hasn't been tested.", "Spin–orbit coupling is left out, which can move the gradients at and beside Hf and Sn. In our tests it moved some heavy elements' by next to nothing, and Bi's in Bi₂Se₃ by over half.", "The remaining notes are on the crystal's structure and ground state.", "The gap in r²SCAN+rVV10 is typically 20 to 30% too narrow, by our tests."], "caution": "The crystal's structure or ground state is in some doubt; see the notes after the results.", "structure": {"cell": {"a": 5.376, "c": 20.384}, "sites": [["Hf", "6c", 0, 0, 0.1674], ["Sn", "6c", 0, 0, 0.3921], ["O", "18f", 0.0014, 0.3442, 0.5539]], "relaxed_in": "r²SCAN+rVV10", "starting_structure": "a calculated one from the Materials Project"}, "values": {"sites": {"Sn": {"isomer_shift_mm_per_s": 3.01, "quadrupole_splitting_mm_per_s": 1.58, "Vzz_1e21_V_per_m2": -19.0, "asymmetry": 0, "Vzz_axis": "along c"}}}, "ground_state": {"method": "r²SCAN+rVV10", "program": "dft", "energy_above_hull_meV_per_atom": 149, "magnetic_order": "none"}, "notes_on_the_results": {"notes": ["By Löwdin's projections, Sn's valence shell holds 1.69 s and 1.37 p electrons, of which the p orbital along the axis of Vzz holds 0.63 electrons, and the two across it 0.37 each on average. These counts move charge from anions to cations, so they compare only between sites with like neighbours, and to about 0.03 electron. In our tests such counts followed large changes of a gradient, but not always those of about 10%. In a few test crystals an s electron was worth about +3.6 mm/s of shift, and a p electron −0.4.", "The remaining notes are on the crystal's structure and ground state.", "Learned potentials relaxed some other structures of this formula and put them higher, and DFT didn't calculate them, so one may still be lower."]}, "run_times": {"this_property": ["r²SCAN+rVV10 single point with electric field gradients (10 atoms, 245 k-points): 21 s on 4 vCPUs (AMD EPYC).", "r²SCAN+rVV10 single point (10 atoms, 245 k-points): 22 s on 4 vCPUs (AMD EPYC).", "Together these used 2.9 vCPU-minutes."]}}